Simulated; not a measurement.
{"formula": "Ba3PuO6", "space_group": "P2_1/c", "property": "band gap", "method": {"name": "HSE06, without phonons or spin–orbit coupling", "program": "dft", "known_error": "We have no test on such magnets, and in our tests on four magnetic dioxides of actinides HSE06 missed the measured gap by 0.3 eV on average."}, "notes": ["Whether the gap is direct is judged in the zone of the magnetic cell, which is twice as large as the crystal's primitive cell and folds its bands.", "Spin–orbit coupling, which is left out, splits a partly filled f shell, and may change this gap markedly.", "The remaining notes are on the crystal's structure and ground state.", "A partly filled 5f shell has several states in r²SCAN, and a calculation can end in one that is up to 0.1 eV per atom above the lowest, with another gap and another ranking of the magnetic orders.", "r²SCAN puts the filled 5f levels of plutonium too high and the empty ones too low, so the real gap may be much wider than r²SCAN's, as it was by 1.5 to 2 eV in our tests of three dioxides.", "r²SCAN can choose the wrong magnetic order, or give one to a crystal that really has none."], "caution": "The crystal's structure or ground state is in some doubt; see the notes after the results.", "values": {"band_gap_eV": 2.87, "gap_type": "direct", "least_direct_gap_eV": 2.87, "band_gap_with_spin_orbit_eV": null}, "structure": {"cell": {"a": 6.284, "b": 6.474, "c": 10.919, "beta": 124.78}, "sites": [["Ba", "2a", 0, 0, 0], ["Ba", "4e", 0.256, 0.0419, 0.7464], ["Pu", "2d", 0.5, 0, 0.5], ["O", "4e", 0.1792, 0.0528, 0.2824], ["O", "4e", 0.2735, 0.6716, 0.0407], ["O", "4e", 0.3953, 0.239, 0.0676]], "relaxed_in": "r²SCAN", "starting_structure": "a guess, made by putting other elements into another crystal's structure, and relaxing or resizing it with learned potentials"}, "ground_state": {"method": "r²SCAN", "program": "dft", "energy_above_hull_meV_per_atom": 0, "band_gap_eV": 0.96, "band_gap_with_spin_orbit_eV": 1.3, "magnetic_order": "antiferromagnetic", "kind_of_order_is_decided_in_this_method": false}, "notes_on_the_results": {"notes": ["HSE06 with spin–orbit coupling isn't set up here for magnets. The change that the coupling makes in r²SCAN would leave a gap of 3.21 eV, but what it does to this partly filled shell there needn't hold in HSE06.", "The remaining notes are on the crystal's structure and ground state.", "The ground state's moments on plutonium are the spins alone, without the orbital moments that spin–orbit coupling brings. The real moments on plutonium, and their order, may be quite different, or they may vanish.", "The magnetic order is undecided, since the lowest states are too close to rank with confidence.", "The gap depends on the order: in r²SCAN and on the same k-points, another state, with a net moment of 2.0 μB per formula unit, has a gap that is 0.06 eV narrower.", "The ground state's band edges weren't searched for again with spin–orbit coupling, so its gap with that may be too wide.", "Spin–orbit coupling takes the ground state's largest spin moment from 2.06 to 0.11 μB.", "A run with spin–orbit coupling can settle in several states, so it was started both afresh and from the saved density of a run without the coupling. A further start, from very small moments on Pu, ended 7 meV per Pu atom below the lower of those, which had a gap of 0.84 eV. So that further start gives the values with the coupling. In the state that is given, Pu's spin density nearly cancels within the atom, so its moment may exist only without the coupling. These starts can't rule out a still lower state. Each run that read the density was on the DFT code, and its time includes a repeat of the run that saved it."]}, "run_times": {"this_property": ["HSE06 single point with band energies, 2 runs (40 atoms, 12 k-points, bands at 6 k-points, spin-polarised): 25 to 30 min each on 32 vCPUs (Intel Xeon).", "PBEsol+U single point, 2 runs (40 atoms, 9 k-points, spin-polarised): 99 s to 2.8 min each on 4 vCPUs (Intel Xeon).", "PBEsol+U search for the lowest filling of the orbitals (40 atoms, 9 k-points, spin-polarised, light settings): 8.8 min on 4 vCPUs (Intel Xeon).", "Together these used 30 vCPU-hours."]}}